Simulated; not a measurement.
{"formula": "Pd6Au2B", "space_group": "Fm-3m", "property": "Bader charges", "method": {"name": "r²SCAN, with Bader's analysis of the density", "program": "our DFT code", "known_error": "In our tests on over 100 crystals, our DFT code's and VASP's mean charges of an element differed by 0.01 e in the median, and by about 0.3 e at most, in perchlorates, where our DFT code's match a calculation with all the electrons."}, "notes": ["A Bader charge is not an oxidation state: in a salt it's usually smaller, and in an alloy it also counts how the atoms share the space.", "Our own script averages the atoms' charges, and gives any maximum of the density on a bond between two like atoms of a non-metal or metalloid to those atoms.", "Electrons between the atoms, as in an electride, count as an atom's unless the density has a maximum there.", "The values leave out spin–orbit coupling."], "values": {"mean_charges_e": {"Pd": -0.03, "Au": -0.15, "B": 0.45}, "mean_basin_volumes_Å3": {"Pd": 15.2, "Au": 18.2, "B": 5.4}}, "structure": {"cell": {"a": 8.097}, "sites": [["Pd", "24e", 0.2545, 0, 0], ["Au", "8c", 0.25, 0.25, 0.25], ["B", "4a", 0, 0, 0]], "relaxed_in": "r²SCAN", "starting_structure": "a calculated one from the Alexandria database"}, "ground_state": {"method": "r²SCAN", "program": "our DFT code", "energy_above_hull_meV_per_atom": 6, "magnetic_order": "none"}, "notes_on_the_results": {"notes": ["The remaining notes are on the crystal's structure and ground state.", "The crystal's relaxation began in space group I4/mmm with 9 atoms in the primitive cell, and ended within 0.03 Å of the higher symmetry of space group Fm-3m.", "The crystal lies 6 meV per atom above another structure of this formula, one from our own calculations in space group C2/m."]}, "run_times": {"this_property": ["Our DFT code, r²SCAN single point with Bader charges (9 atoms, 9×9×9 k-mesh): 25 s on 4 vCPUs (AMD EPYC)."]}}